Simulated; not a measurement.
{"formula": "Ba6PS2I3", "space_group": "C2/m", "property": "band gap", "method": {"name": "HSE06, without phonons or spin–orbit coupling, but for the values that name the coupling", "program": "dft", "known_error": "In our tests HSE06 closed several narrow gaps, of up to 0.3 eV, and an optical one of 0.75 eV. A zero can also be false where the real crystal has a lower symmetry."}, "notes": ["The calculation keeps the crystal's symmetry, so it could miss a gap that needs orbitals or charges to order, or atoms to pair."], "structure": {"cell": {"a": 8.013, "b": 13.884, "c": 8.516, "beta": 108.2}, "sites": [["Ba", "4i", 0.2628, 0, 0.7928], ["Ba", "8j", 0.2351, 0.1658, 0.2072], ["P", "2a", 0, 0, 0], ["S", "4g", 0, 0.3331, 0], ["I", "2d", 0, 0.5, 0.5], ["I", "4h", 0, 0.1667, 0.5]], "relaxed_in": "r²SCAN+rVV10", "starting_structure": "a calculated one from the Alexandria database"}, "values": {"band_gap_eV": 0.0, "band_gap_with_spin_orbit_eV": 0.0}, "ground_state": {"method": "r²SCAN+rVV10", "program": "dft", "energy_above_hull_meV_per_atom": 0, "band_gap_eV": 0.0, "band_gap_with_spin_orbit_eV": 0.0, "magnetic_order": "none"}, "notes_on_the_results": {"notes": ["When HSE06 is made self-consistent with spin–orbit coupling, there is still no gap."]}, "run_times": {"this_property": ["HSE06 single point with band energies (12 atoms, 36 k-points, bands at 8 k-points): 30 s on 32 vCPUs (Intel Xeon).", "r²SCAN+SOC single point with band energies (12 atoms, 4×4×4 k-mesh, with a search for the band edges over many further k-points): 39 s on 16 vCPUs (AMD EPYC).", "HSE06+SOC single point with band energies (12 atoms, 36 k-points, bands at 4 k-points): 1.7 min on 32 vCPUs (AMD EPYC).", "r²SCAN single point (12 atoms, 3×3×3 k-mesh): 16 s on 4 vCPUs (Intel Xeon).", "r²SCAN single point (12 atoms, 200 k-points): 9 s on 16 vCPUs (AMD EPYC).", "r²SCAN single point with band energies (12 atoms, 108 k-points, bands at 150 k-points): 16 s on 16 vCPUs (AMD EPYC).", "Together these used 89 vCPU-minutes."]}}